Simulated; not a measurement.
{"formula": "La4PNTe2", "space_group": "P2/m", "property": "Bader charges", "method": {"name": "r²SCAN+rVV10, with Bader's analysis of the density", "program": "our DFT code", "known_error": "In our tests on over 100 crystals, our DFT code's and VASP's mean charges of an element differed by 0.01 e in the median, and by about 0.3 e at most, in perchlorates, where our DFT code's match a calculation with all the electrons."}, "notes": ["A Bader charge is not an oxidation state: in a salt it's usually smaller, and in an alloy it also counts how the atoms share the space.", "Our own script averages the atoms' charges, and gives any maximum of the density on a bond between two like atoms of a non-metal or metalloid to those atoms.", "Electrons between the atoms, as in an electride, count as an atom's unless the density has a maximum there.", "The values leave out spin–orbit coupling."], "structure": {"cell": {"a": 7.24, "b": 4.187, "c": 7.737, "beta": 108.16}, "sites": [["La", "2m", 0.2849, 0, 0.803], ["La", "2n", 0.2569, 0.5, 0.2046], ["P", "1a", 0, 0, 0], ["N", "1e", 0.5, 0.5, 0], ["Te", "1f", 0, 0.5, 0.5], ["Te", "1g", 0.5, 0, 0.5]], "relaxed_in": "r²SCAN+rVV10", "starting_structure": "a calculated one from the Alexandria database"}, "values": {"mean_charges_e": {"La": 1.57, "P": -1.86, "N": -1.87, "Te": -1.28}, "mean_basin_volumes_Å3": {"La": 23.1, "P": 30.9, "N": 19.9, "Te": 40.0}}, "ground_state": {"method": "r²SCAN+rVV10", "program": "our DFT code", "energy_above_hull_meV_per_atom": 105, "magnetic_order": "none"}, "run_times": {"this_property": ["Our DFT code, r²SCAN+rVV10 single point with Bader charges (8 atoms, 384 k-points): 9 s on 16 vCPUs (AMD EPYC)."]}}